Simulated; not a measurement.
{"formula": "KHgAlBr4", "space_group": "Imma", "property": "orbital make-up of the electronic states", "method": {"name": "r²SCAN+rVV10, with Löwdin's projections of the states", "program": "our DFT code", "known_error": "In our tests on 61 crystals, our DFT code and VASP agreed within 0.05 eV on a centre and 1 point on a share nine times in ten, but another choice of orbitals often changes a share by 10 to 60% of itself, and typically moves a centre by 0.1 eV, or by 0.3 for an early metal's d and 0.7 for a metal's p."}, "notes": ["Our DFT code projects the states on free atoms' orbitals, made orthogonal by Löwdin's method, and our own script averages over energy, so counts and shares are approximate.", "A shell's centre is the mean energy of the middle 80% of its filled states, over all its element's atoms, and its marks are the means around their 10% and 90% points. Its count includes its share of the bonds, so a formally empty shell has one too.", "Energies are from the valence-band top, and states are counted down to −17 eV. A shell may have gaps between its marks, so its centre is a mean and needn't be a level. Weight in a distant band can pull a mark far out, and the centre too.", "The shares of the highest filled and the lowest empty state are means over any states that are degenerate with them. Those within 0.3 eV can differ, since a flatter band nearby can outweigh that state.", "These states are calculated without spin–orbit coupling, which would split Br 4p and Hg 5d.", "The remaining notes are on the crystal's structure and ground state.", "The gap of a halide in r²SCAN+rVV10 is typically 25 to 35% too narrow, by our tests."], "caution": "Some of these results are doubtful; see the notes after them.", "values": {"filled_shells": {"K 3p": {"electrons_per_atom": 6.0, "centre_eV": -13.61, "lower_mark_eV": -13.7, "upper_mark_eV": -13.5}, "Hg 5d": {"electrons_per_atom": 10.0, "centre_eV": -4.64, "lower_mark_eV": -4.8, "upper_mark_eV": -4.5}, "Al 3p": {"electrons_per_atom": 1.5, "centre_eV": null, "lower_mark_eV": null, "upper_mark_eV": -3.2}, "Br 4p": {"electrons_per_atom": 5.5, "centre_eV": -2.77, "lower_mark_eV": -4.6, "upper_mark_eV": -1.7}}, "shares_within_0.3_eV_of_the_valence_band_top_percent": {"Br 4p": 17, "Al 3p": 1, "the rest": 81}, "shares_within_0.3_eV_of_the_conduction_band_bottom_percent": {"Br 4p": 9, "Al 3p": 2, "the rest": 89}, "shares_of_the_highest_filled_state_percent": {"Br 4p": 21, "the rest": 79}, "shares_of_the_lowest_empty_state_percent": {"Br 4p": 12, "the rest": 88}}, "structure": {"cell": {"a": 7.751, "b": 10.256, "c": 12.672}, "sites": [["K", "4a", 0, 0, 0], ["Hg", "4c", 0.25, 0.25, 0.25], ["Al", "4e", 0, 0.25, 0.6385], ["Br", "8h", 0, 0.0587, 0.7318], ["Br", "8i", 0.2391, 0.25, 0.5267]], "relaxed_in": "r²SCAN+rVV10", "starting_structure": "a calculated one from the Alexandria database"}, "ground_state": {"method": "r²SCAN+rVV10", "program": "our DFT code", "energy_above_hull_meV_per_atom": 112, "magnetic_order": "none"}, "notes_on_the_results": {"notes": ["Part of Al 3p lies far down, among the s bands, which pull its lower mark down to −15.1 eV, and can pull its centre too, which comes out at −7.72 eV, so neither is given as a value.", "The highest energy at which K 3p holds most of the states is −13.52 eV, and the next band begins 7.35 eV above that.", "The rest of the states lies in shells that aren't named, such as most elements' outer s, or in no orbital, as between the atoms. At the valence-band top and conduction-band bottom it is so large that the named shells are a poor description. Most metals' empty p shells aren't projected on, so their neighbours' counts and shares take in part of that weight."]}, "run_times": {"this_property": ["Our DFT code, r²SCAN+rVV10 single point with density of states (14 atoms, 4×4×4 k-mesh, 9×9×9 k-mesh for the density of states): 53 s on 16 vCPUs (Intel Xeon)."]}}